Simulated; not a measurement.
{"formula": "Ti2Ni3Si", "space_group": "P6_3/mmc", "property": "relaxed structure and formation energy", "method": {"name": "r²SCAN", "program": "dft", "known_error": "On alloys and other crystals with few anions or none in our tests, it missed measured formation enthalpies by 0.05 eV per atom and volumes by 1.5% on average. Its competing phases and elements may have used any of our builds. Put on one zero, their energies agreed within 0.13 meV per atom in nine of ten, but about one magnetic run in fifty ended in another state."}, "notes": ["A learned potential took the relaxation's first steps, and DFT finished it. No distortion of lower symmetry was looked for, except any that an order of spins or orbitals brings, so the crystal may be unstable against one.", "The hull is built from a list of measured and predicted phases of these elements, in the same method. Most of those were relaxed by a learned potential and then loosely by DFT, which in a few left the potential's cell as it was.", "In our tests the cohesive energies of 22 transition metals missed by 0.4 eV per atom on average, and a compound carries its elements' errors in proportion.", "The states at the Fermi level are averaged over about 0.1 eV.", "The formation energy is relative to ω-Ti (lower in r²SCAN than its usual form), ferromagnetic fcc Ni and diamond Si.", "Our list of phases has no other structure of this formula, so none was compared.", "The relaxed crystal is itself among the listed phases, one from the Materials Project.", "r²SCAN can give a metal moments that are too large, or that the real one lacks, and can choose the wrong order."], "structure": {"cell": {"a": 4.794, "c": 7.462}, "sites": [["Ti", "4f", "1/3", "2/3", 0.0622], ["Ni", "6h", 0.8305, 0.661, 0.25], ["Si", "2a", 0, 0, 0]], "relaxed_in": "r²SCAN", "before_relaxation": {"source": "a calculated one from the Materials Project", "space_group": "P6_3/mmc", "cell": {"a": 4.798, "c": 7.503}, "sites": [["Ti", "4f", "1/3", "2/3", 0.0585], ["Ni", "6h", 0.8301, 0.6602, 0.25], ["Si", "2a", 0, 0, 0]]}}, "values": {"formation_energy_eV_per_atom": -0.636, "energy_above_hull_meV_per_atom": 19, "cohesive_energy_eV_per_atom": 5.3, "band_gap_eV": 0.0, "states_at_fermi_level_per_eV_per_atom": 0.86, "unenhanced_sommerfeld_coefficient_mJ_per_K2_per_mol_of_atoms": 2.03, "density_g_per_cm3": 6.71, "volume_Å3_per_atom": 12.38, "magnetic_order": "ferromagnetic", "kind_of_order_is_decided_in_this_method": true, "net_moment_μB_per_formula_unit": 1.63, "dimensions_of_bonding": 3, "is_polar": false, "nearest_neighbours_Å": {"Ni–Si": 2.34, "Ti–Ni": 2.7}, "neighbours": {"Ti": "9 Ni (3 at 2.70 and 6 at 2.78 Å), 4 Ti (1 at 2.80 and 3 at 2.92 Å) and 3 Si at 2.81 Å", "Ni": "2 Si at 2.34 Å, 4 Ni (2 at 2.36 and 2 at 2.44 Å) and 6 Ti (2 at 2.70 and 4 at 2.78 Å) [icosahedron]", "Si": "6 Ni at 2.34 Å and 6 Ti at 2.81 Å [icosahedron]"}, "shortest_distances_of_other_pairs_Å": {"Si–Si": 3.73}, "lowest_mixture_of_other_formulas": [{"formula": "TiNiSi", "space_group": "Pnma", "share_of_atoms": 0.5, "formation_energy_eV_per_atom": -0.867, "structure_is_from": "the Materials Project"}, {"formula": "TiNi3", "space_group": "P6_3/mmc", "share_of_atoms": 0.333, "formation_energy_eV_per_atom": -0.465, "structure_is_from": "the Materials Project"}, {"formula": "TiNi", "space_group": "Cmcm", "share_of_atoms": 0.167, "formation_energy_eV_per_atom": -0.4, "structure_is_from": "the Materials Project"}], "energy_above_that_mixture_meV_per_atom": 19}, "run_times": {"relaxation_and_ground_state": ["The learned potential PET-OMat, first guess at the structure, which DFT may not use (12 atoms): 10 s on 4 vCPUs (AMD EPYC).", "r²SCAN single point, 2 runs (12 atoms, spin-polarised): 7 s (75 k-points) and 13 s (384 k-points, light settings) on 4 vCPUs (AMD EPYC 9R45).", "r²SCAN single point, 2 runs (spin-polarised): 8 s (12 atoms, 847 k-points) and 13 s (24 atoms, 192 k-points, light settings) on 16 vCPUs (AMD EPYC).", "r²SCAN relaxation, 3 runs (12 atoms): from 35 s (320 k-points, 6 steps) to 2.0 min (847 k-points, spin-polarised, 4 steps) on 4 vCPUs (Intel Xeon), summing to 3.7 min.", "r²SCAN relaxation (24 atoms, 192 k-points, spin-polarised, 6 steps): 4 s on one H100 GPU.", "r²SCAN single point, 2 runs (12 atoms, 384 k-points, light settings): 12 s and 28 s (spin-polarised) on 4 vCPUs (AMD EPYC).", "r²SCAN single point, 5 runs (spin-polarised): from 21 s (12 atoms, 968 k-points) to 80 s (48 atoms, 96 k-points, light settings) on 16 vCPUs (AMD EPYC), summing to 3.2 min.", "r²SCAN single point, 2 runs (12 atoms, 384 k-points, spin-polarised, light settings): 2.3 to 3.2 min each on 4 vCPUs (AMD EPYC).", "r²SCAN single point, 2 runs (24 atoms, 192 k-points, spin-polarised, light settings): 76 to 84 s each on 16 vCPUs (AMD EPYC).", "r²SCAN relaxation (12 atoms, 968 k-points, spin-polarised, 4 steps): 25 s on 16 vCPUs (AMD EPYC).", "r²SCAN single point with band energies (12 atoms, 968 k-points, bands at 138 k-points, spin-polarised): 23 s on 16 vCPUs (AMD EPYC).", "Together these used 2.6 vCPU-hours and 4 s of an H100."]}}